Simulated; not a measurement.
{"formula": "Ba3PbBr8", "space_group": "I4/mmm", "property": "Bader charges", "method": {"name": "r²SCAN+rVV10, with Bader's analysis of the density", "program": "our DFT code", "known_error": "In our tests on over 100 crystals, our DFT code's and VASP's mean charges of an element differed by 0.01 e in the median, and by about 0.3 e at most, in perchlorates, where our DFT code's match a calculation with all the electrons."}, "notes": ["A Bader charge is not an oxidation state: in a salt it's usually smaller, and in an alloy it also counts how the atoms share the space.", "Our own script averages the atoms' charges, and gives any maximum of the density on a bond between two like atoms of a non-metal or metalloid to those atoms.", "The values leave out spin–orbit coupling.", "The remaining notes are on the crystal's structure and ground state.", "Without spin–orbit coupling, the gap in r²SCAN+rVV10 of a halide of Tl or Pb is typically about 10% too narrow.", "With spin–orbit coupling a gap in r²SCAN+rVV10 is usually too narrow, so it needn't be nearer the real one than the gap without."], "structure": {"cell": {"a": 7.578, "c": 15.139}, "sites": [["Ba", "2a", 0, 0, 0], ["Ba", "4d", 0, 0.5, 0.25], ["Pb", "2b", 0, 0, 0.5], ["Br", "16m", 0.2442, 0.2442, 0.3776]], "relaxed_in": "r²SCAN+rVV10", "starting_structure": "a calculated one, made by putting other elements into a structure from the Materials Project or the Crystallography Open Database and relaxing it with the learned potential PET-OMat"}, "values": {"mean_charges_e": {"Ba": 1.58, "Pb": 1.29, "Br": -0.75}, "mean_basin_volumes_Å3": {"Ba": 27.4, "Pb": 25.6, "Br": 38.7}}, "ground_state": {"method": "r²SCAN+rVV10", "program": "our DFT code", "energy_above_hull_meV_per_atom": 35, "magnetic_order": "none"}, "notes_on_the_results": {"notes": ["The basins leave out 4% of the cell, where the density is under 0.001 electrons per bohr³."]}, "run_times": {"this_property": ["Our DFT code, r²SCAN+rVV10 single point with Bader charges (12 atoms, 5×5×5 k-mesh): 55 s on 4 vCPUs (Intel Xeon)."]}}